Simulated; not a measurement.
{"formula": "CdMoTeO6", "space_group": "P-42_1m", "property": "relaxed structure and ground state", "method": {"name": "r²SCAN", "program": "dft", "spin_orbit_shift_from": {"band gap": "r²SCAN+SOC", "formation energy": "r²SCAN+SOC"}, "in_general": "The crystal is relaxed with density functional theory in a plane-wave PAW code, using r²SCAN, a meta-GGA functional, with spin. DFT starts from a learned potential's guess (PET-MAD or PET-OMat) where that lies near the starting structure, and from the starting structure too where the guess goes far. A few collinear magnetic orders are tried wherever a moment survives, and the relaxation keeps the starting symmetry unless such an order lowers it. All this is at 0 K, for perfectly ordered crystals, without zero-point energy, spin–orbit coupling, a Hubbard U or long-range dispersion forces."}, "values": {"volume_Å3_per_atom": 14.17, "density_g_per_cm3": 5.62, "formation_energy_eV_per_atom": -1.642, "cohesive_energy_eV_per_atom": 4.53, "band_gap_eV": 3.55, "least_direct_gap_eV": 3.62, "formation_energy_with_spin_orbit_eV_per_atom": -1.634, "band_gap_with_spin_orbit_eV": 3.52, "magnetic_order": "none"}, "structure": {"cell": {"a": 5.286, "c": 9.128}, "sites": [["Cd", "2a", 0, 0, 0], ["Mo", "2c", 0, 0.5, 0.3135], ["Te", "2c", 0, 0.5, 0.7423], ["O", "4e", 0.1814, 0.6814, 0.4277], ["O", "4e", 0.2825, 0.7825, 0.7873], ["O", "4e", 0.3077, 0.8077, 0.1233]], "relaxed_in": "r²SCAN", "starting_structure": "a measured one from the Crystallography Open Database", "before_relaxation": {"space_group": "P-42_1m", "cell": {"a": 5.286, "c": 9.066}, "sites": [["Cd", "2a", 0, 0, 0], ["Mo", "2c", 0, 0.5, 0.314], ["Te", "2c", 0, 0.5, 0.7424], ["O", "4e", 0.1803, 0.6803, 0.4299], ["O", "4e", 0.2821, 0.7821, 0.7872], ["O", "4e", 0.309, 0.809, 0.1231]]}}, "measured": ["Measured at an unlisted temperature: a = 5.286 Å and c = 9.066 Å (Zhao et al., Journal of Materials Chemistry C, 2013; COD 7233205). The relaxed volume is 0.7% larger. In the measured cell, the relaxed fractional coordinates put every atom within 0.03 Å of its measured place."], "notes_on_the_results": {"notes": ["Relaxed CdMoTeO₆: space group P-42_1m, 18 atoms in the primitive cell, 14.17 Å³ per atom, 5.62 g/cm³", "Neighbours: Cd has 8 O (4 at 2.22 and 4 at 2.71 Å). Mo has 4 O (2 at 1.71 and 2 at 1.87 Å) [MoO₄ tetrahedron, angles 105 to 121°]. Te has 4 O (2 at 1.89 and 2 at 2.15 Å, the nearest two 99° apart). O1 has 1 Mo at 1.71 Å. O2 has 1 Mo at 1.87 Å, 1 Te at 2.15 Å (Mo–O–Te 140°) and 2 Cd at 2.71 Å. O3 has 1 Te at 1.89 Å and 2 Cd at 2.22 Å. The shortest Cd–Cd distance is 3.74 Å and Cd–Mo 3.90 Å.", "The strongest bonds, judged by their lengths, form layers, and the shortest contact between those is O–O at 3.04 Å.", "Formation energy: −1.642 eV per atom, from hcp Cd (space group P6_3/mmc), bcc Mo (space group Im-3m), trigonal Te (space group P3_121) and O₂ molecules.", "Magnetism: no moments survive from a start with parallel spins.", "Band gap (r²SCAN): 3.55 eV, indirect, from a point near k = (0.44, 0.4, 0.5) to a point near k = (0.46, 0, 0.5). The least direct gap is 3.62 eV, at a point near k = (0.45, 0.06, 0.5). Here k is in the reciprocal axes of the conventional cell.", "Band gap in r²SCAN, with spin–orbit coupling: 3.52 eV, against 3.55 eV without it. With it the least direct gap is 3.59 eV.", "In r²SCAN the coupling raises the formation energy by 0.008 eV per atom, to −1.634."]}, "run_times": {"this_calculation": ["r²SCAN single point, 2 runs (18 atoms, 36 k-points): 7 s and 12 s (spin-polarised) on 4 vCPUs (AMD EPYC).", "r²SCAN relaxation (18 atoms, 36 k-points, 7 steps): 16 s on 4 vCPUs (AMD EPYC).", "r²SCAN relaxation (18 atoms, 150 k-points, 2 steps): 17 s on 16 vCPUs (Intel Xeon).", "r²SCAN single point with band energies, 4 runs (18 atoms, 36 k-points): from 9 s (bands at 7 k-points) to 17 s (bands at 39 k-points) on 4 vCPUs (AMD EPYC), summing to 59 s.", "r²SCAN+SOC single point with band energies (18 atoms, 36 k-points, bands at 14 k-points): 39 s on 16 vCPUs (Intel Xeon).", "Together these used 21 vCPU-minutes."]}}